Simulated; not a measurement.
{"formula": "Al2GeO", "space_group": "I-42d", "property": "vacancy", "of": {"defect": "Al vacancy", "charge": 0}, "method": {"name": "r²SCAN supercell, relaxed in a fixed cell", "program": "dft", "known_error": "In 25 pure metals the vacancy's energy was 0.3 eV from the measured one on average and up to 1.1 eV off; no alloy or metallic compound was checked, and of magnetic compounds only two oxides, whose O vacancies were 0.3 and 0.9 eV too high."}, "caution": "The crystal's structure or ground state is in some doubt; see the notes after the results.", "structure": {"cell": {"a": 4.888, "c": 10.532}, "sites": [["Al", "8d", 0.3388, 0.25, 0.125], ["Ge", "4a", 0, 0, 0], ["O", "4b", 0, 0, 0.5]], "relaxed_in": "r²SCAN", "starting_structure": "a guess, made by putting other elements into a known structure and scaling its cell"}, "values": {"formation_energy_with_its_atom_put_in_its_element_eV": null, "element_as": null, "change_of_net_moment_muB": null}, "ground_state": {"method": "r²SCAN", "program": "dft", "energy_above_hull_meV_per_atom": 376, "magnetic_order": "none"}, "notes_on_the_results": {"notes": ["Its energy isn't settled. Of the 15 atoms over 5.1 Å away, it moves 11 by more than the 0.5 Å that is allowed. The largest such move is Al's 1.19 Å, so the supercell may be too small for it, or the crystal unstable. The crystal itself has a lower form, into which the defect lets it relax. With the atom put back, the supercell of 48 atoms relaxes to 38 meV per atom under the crystal, or 1.81 eV in all. There Al has moved furthest, by 1.38 Å, and to within 0.1 Å the space group is P1. In a supercell of 48 atoms that repeats every 9.4 Å, the calculation gave −0.69 eV for the vacancy, against fcc Al (space group Fm-3m). The vacancy is set against the supercell relaxed without it, which lies 1.81 eV under the undistorted crystal. A lone vacancy's energy in this crystal may be very different, so nothing here counts as a value. A learned potential (PET-OMat) gave DFT its first guess.", "The remaining notes are on the crystal's structure and ground state.", "The crystal's relaxation moved far from the starting structure.", "The ground state's bands, in r²SCAN, touch or overlap only slightly, and that functional can close a real gap."]}, "run_times": {"this_property": ["The learned potential PET-OMat, relaxations of a supercell with a vacancy (47 atoms, 1 defect position): 1.9 min on 16 vCPUs (AMD EPYC).", "r²SCAN relaxation in a fixed cell, 4 runs (3×3×3 k-mesh): from 81 s (47 atoms, 12 steps) to 4.0 min (48 atoms, 19 steps) on 16 vCPUs (Intel Xeon), summing to 11 min.", "r²SCAN single point, 4 runs: from 23 s (47 atoms, 3×3×3 k-mesh) to 5.0 min (48 atoms, 210 k-points) on 16 vCPUs, summing to 7.2 min.", "r²SCAN single point (8 atoms, 162 k-points): 23 s on 4 vCPUs (Intel Xeon).", "Together these used 5.4 vCPU-hours.", "Its runs, timed or not, include those on the perfect crystal, but not any shared ones behind its element's energy."]}}